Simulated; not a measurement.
{"formula": "SrBi5O9", "space_group": "P1", "property": "lattice thermal conductivity", "of": {"temperature_K": 300}, "method": {"name": "harmonic phonons by finite displacements in r²SCAN+rVV10", "program": "Our DFT code for the forces and phonopy 4.13 for the interpolation, with our own scripts for the force constants and sums", "known_error": "In our tests of r²SCAN, 11 of 136 crystals with a measured structure had an imaginary mode, and in 7 crystals whose lowest mode was at 20i to 73i cm⁻¹, VASP's lay within 9 cm⁻¹ of it."}, "notes": ["Wavevectors q are in the reciprocal axes of the conventional cell.", "The vibrations are calculated without spin–orbit coupling, which can shift them with such heavy atoms.", "The remaining notes are on the crystal's structure and ground state.", "Where the moments lie on non-metals, the gap in r²SCAN+rVV10 can be far narrower than a hybrid functional's.", "r²SCAN+rVV10 can choose the wrong magnetic order, or give one to a crystal that really has none."], "caution": "Some of these results are doubtful; see the notes after them.", "values": {"conductivity_W_per_m_K": null}, "structure": {"cell": {"a": 4.06, "b": 6.722, "c": 9.657, "alpha": 81.25, "beta": 77.74, "gamma": 89.13}, "sites": [["Sr", "1a", 0, 0, 0], ["Bi", "1a", 0.1295, 0.4011, 0.653], ["Bi", "1a", 0.3332, 0.1252, 0.33], ["Bi", "1a", 0.5155, 0.4981, 0.9953], ["Bi", "1a", 0.6625, 0.9061, 0.6658], ["Bi", "1a", 0.8094, 0.5855, 0.314], ["O", "1a", -0.0066, 0.3629, 0.8713], ["O", "1a", 0.1844, 0.0665, 0.6827], ["O", "1a", 0.3303, 0.4829, 0.2716], ["O", "1a", 0.4497, 0.1697, 0.1063], ["O", "1a", 0.567, 0.8559, 0.8843], ["O", "1a", 0.5863, 0.5739, 0.6597], ["O", "1a", 0.7641, 0.2659, 0.41], ["O", "1a", 0.8367, 0.9106, 0.2909], ["O", "1a", 0.9124, 0.613, 0.09]], "relaxed_in": "r²SCAN+rVV10", "starting_structure": "a calculated one from the Alexandria database"}, "ground_state": {"method": "r²SCAN+rVV10", "program": "our DFT code", "energy_above_hull_meV_per_atom": 95, "magnetic_order": "antiferromagnetic", "kind_of_order_is_decided_in_this_method": false}, "notes_on_the_results": {"notes": ["No conductivity was calculated, since the Boltzmann equation needs every phonon to be real.", "There are imaginary modes at 3 of the 8 wavevectors that were calculated. The lowest calculated mode is 68i cm⁻¹ at q = (1/2, 0, 1/2). It has 68% of its kinetic energy on O and 31% on Bi. O moves furthest. So the crystal would distort at 0 K, unless zero-point motion prevents it. Heat can make such a structure stable, which harmonic phonons can't show.", "The remaining notes are on the crystal's structure and ground state.", "Learned potentials relaxed some other structures of this formula and put them higher, and DFT didn't calculate them, so one may still be lower.", "The magnetic order is undecided, since the lowest states are too close to rank with confidence.", "The gap depends on the order: in r²SCAN+rVV10 and on the same k-points, another state, with a net moment of 1.0 μB per formula unit, has a gap that is 0.34 eV narrower.", "The ground state's band edges weren't searched for again with spin–orbit coupling, so its gap with that may be too wide."]}, "run_times": {"this_property": ["Our DFT code, r²SCAN+rVV10 single point, 424 runs (spin-polarised): from 67 s (30 atoms, 120 k-points) to 9.6 min (60 atoms, 60 k-points) on 16 vCPUs, summing to 31 h.", "Our DFT code, PBEsol single point (30 atoms, 24 k-points, spin-polarised): 22 s on 16 vCPUs (AMD EPYC).", "Our DFT code, PBEsol relaxation, 3 runs (30 atoms, spin-polarised): from 34 s (48 k-points, 2 steps) to 85 s (48 k-points, 11 steps) on 16 vCPUs (AMD EPYC), summing to 2.9 min.", "Our DFT code, PBEsol single point with band energies, 3 runs (30 atoms, 96 k-points, spin-polarised): from 69 s (bands at 45 k-points) to 2.2 min (bands at 177 k-points) on 16 vCPUs (AMD EPYC), summing to 4.9 min.", "Our DFT code, PBEsol DFPT permittivity and Born charges with their ground state, 2 runs (30 atoms, spin-polarised): 67 min (96 k-points) and 82 min (360 k-points) on 32 vCPUs.", "phonopy, phonon spectrum and thermal properties from given force constants (15 atoms): 5 s on 4 vCPUs (AMD EPYC).", "phonopy, phonon density of states from given force constants (15 atoms): 3 s on 4 vCPUs (AMD EPYC).", "Together these used 582 vCPU-hours."]}}